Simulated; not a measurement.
{"formula": "C12H17NO4", "space_group": "C2/c", "property": "band gap", "method": {"name": "HSE06, without phonons or spin–orbit coupling, but for the values that name the coupling", "program": "dft", "known_error": "In our tests on crystals other than halides to which it gave 4 to 6 eV, HSE06 missed 14 measured band gaps by 0.4 eV on average, nearly always too narrow, and 28 edges of absorption by as much, either way."}, "notes": ["Coordinates of k are in the reciprocal axes of the conventional cell."], "structure": {"cell": {"a": 15.38, "b": 9.029, "c": 11.36, "beta": 131.97}, "sites": [["C", "8f", 0.0181, 0.1158, 0.9373], ["C", "8f", 0.0539, 0.4458, 0.2062], ["C", "8f", 0.092, 0.2539, 0.3867], ["C", "8f", 0.0929, 0.0528, 0.6523], ["C", "8f", 0.1104, 0.0632, 0.0885], ["C", "8f", 0.1939, 0.1071, 0.8166], ["H", "4c", 0.25, 0.25, 0], ["H", "8f", 0.0149, 0.4855, 0.8933], ["H", "8f", 0.0322, 0.2047, 0.8877], ["H", "8f", 0.0501, 0.1799, 0.4111], ["H", "8f", 0.0923, 0.3752, 0.1735], ["H", "8f", 0.1203, 0.4858, 0.8081], ["H", "8f", 0.133, 0.1901, 0.3536], ["H", "8f", 0.1548, 0.3253, 0.4878], ["H", "8f", 0.1971, 0.1108, 0.1583], ["O", "8f", 0.1733, 0.2237, 0.8602], ["O", "8f", 0.2118, 0.46, 0.1003], ["N", "4e", 0, 0.3498, 0.25]], "relaxed_in": "r²SCAN+rVV10", "starting_structure": "a measured one from the Crystallography Open Database"}, "values": {"band_gap_eV": 4.87, "gap_type": "indirect, but nearly direct", "valence_top_at": "zone-boundary point k = (1, 0, 0)", "conduction_bottom_at": "Γ", "least_direct_gap_eV": 4.88, "least_direct_gap_at": "zone-boundary point k = (1, 0, −0.5)", "band_gap_with_spin_orbit_eV": 4.87}, "ground_state": {"method": "r²SCAN+rVV10", "program": "dft", "energy_above_hull_meV_per_atom": 145, "band_gap_eV": 3.62, "magnetic_order": "none"}, "notes_on_the_results": {"notes": ["Spin–orbit coupling doesn't change the gap in r²SCAN on this structure, and so is taken not to change HSE06's.", "The remaining notes are on the crystal's structure and ground state.", "Its volume ends 6% smaller than in the measured structure from which it began. The calculation leaves out thermal and zero-point expansion."]}, "run_times": {"this_property": ["HSE06 single point with band energies (68 atoms, 12 k-points, bands at 3 k-points): 29 s on 16 vCPUs (AMD EPYC).", "r²SCAN single point, 2 runs (68 atoms): 8 s (18 k-points) and 14 s (72 k-points) on 16 vCPUs (AMD EPYC).", "r²SCAN single point with band energies, 2 runs (68 atoms, 18 k-points): 16 s (bands at 23 k-points) and 21 s (bands at 60 k-points) on 16 vCPUs (AMD EPYC).", "r²SCAN+SOC single point with band energies (68 atoms, 18 k-points, with a search for the band edges over many further k-points): 22 s on 16 vCPUs (AMD EPYC).", "Together these used 29 vCPU-minutes.", "Of these, the runs added for a study of the band edges with spin–orbit coupling (methods run: r²SCAN, r²SCAN+SOC) used 22 vCPU-minutes.", "A calculation may also rest on runs that weren't added for it."]}}